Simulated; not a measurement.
{"formula": "C6H18Cl2N2O4", "space_group": "P1", "property": "electric field gradients and quadrupole couplings", "method": {"name": "r²SCAN+rVV10", "program": "dft", "known_error": "In our tests on 74 crystals, 83 quadrupole couplings of various elements lay typically 10% from the measured ones, and within 25% four times in five, though small ones can be far off."}, "notes": ["The gradients are for atoms at rest. Vzz is the tensor's principal value of largest size. A coupling is the size of eQVzz/h, for the isotope's tabulated quadrupole moment Q (Stone, IAEA, INDC(NDS)-0833, 2021). A site's number counts its element's sites in the structure's order.", "Our tests had no ²H, and no ¹⁴N in a molecule. Where water or a CH₃, NH₃ or NH₄ group turns, a measured coupling is an average, and can be far smaller.", "The remaining notes are on the crystal's structure and ground state.", "In a crystal of molecules, the gap in r²SCAN+rVV10 was typically 35 to 45% narrower than by G₀W₀ in our tests."], "caution": "Some of these results are doubtful; see the notes after them.", "values": {"sites": {"C1": {"Vzz_1e21_V_per_m2": 3.41, "asymmetry": 0.41}, "C2": {"Vzz_1e21_V_per_m2": 1.26, "asymmetry": 0.79}, "C3": {"Vzz_1e21_V_per_m2": 3.76, "asymmetry": 0.77}, "C4": {"Vzz_1e21_V_per_m2": 3.87, "asymmetry": 0.23}, "C5": {"Vzz_1e21_V_per_m2": -0.67, "asymmetry": 0.88}, "C6": {"Vzz_1e21_V_per_m2": 3.81, "asymmetry": 0.27}, "H1": {"Vzz_1e21_V_per_m2": 2.67, "asymmetry": 0.06, "isotope": "2H", "quadrupole_coupling_size_MHz": 0.184, "highest_NQR_line_MHz": 0.141}, "H2": {"Vzz_1e21_V_per_m2": 2.73, "asymmetry": 0.04, "isotope": "2H", "quadrupole_coupling_size_MHz": 0.188, "highest_NQR_line_MHz": 0.143}, "H3": {"Vzz_1e21_V_per_m2": 3.43, "asymmetry": 0.12, "isotope": "2H", "quadrupole_coupling_size_MHz": 0.237, "highest_NQR_line_MHz": 0.185}, "H4": {"Vzz_1e21_V_per_m2": 3.76, "asymmetry": 0.11, "isotope": "2H", "quadrupole_coupling_size_MHz": 0.26, "highest_NQR_line_MHz": 0.202}, "H5": {"Vzz_1e21_V_per_m2": 2.78, "asymmetry": 0.02, "isotope": "2H", "quadrupole_coupling_size_MHz": 0.192, "highest_NQR_line_MHz": 0.145}, "H6": {"Vzz_1e21_V_per_m2": 2.61, "asymmetry": 0.08, "isotope": "2H", "quadrupole_coupling_size_MHz": 0.181, "highest_NQR_line_MHz": 0.139}, "H7": {"Vzz_1e21_V_per_m2": 2.72, "asymmetry": 0.06, "isotope": "2H", "quadrupole_coupling_size_MHz": 0.188, "highest_NQR_line_MHz": 0.144}, "H8": {"Vzz_1e21_V_per_m2": 2.7, "asymmetry": 0.13, "isotope": "2H", "quadrupole_coupling_size_MHz": 0.187, "highest_NQR_line_MHz": 0.146}, "H9": {"Vzz_1e21_V_per_m2": 2.71, "asymmetry": 0.06, "isotope": "2H", "quadrupole_coupling_size_MHz": 0.187, "highest_NQR_line_MHz": 0.143}, "H10": {"Vzz_1e21_V_per_m2": 2.69, "asymmetry": 0.02, "isotope": "2H", "quadrupole_coupling_size_MHz": 0.186, "highest_NQR_line_MHz": 0.141}, "H11": {"Vzz_1e21_V_per_m2": 2.98, "asymmetry": 0.04, "isotope": "2H", "quadrupole_coupling_size_MHz": 0.206, "highest_NQR_line_MHz": 0.156}, "H12": {"Vzz_1e21_V_per_m2": 2.68, "asymmetry": 0.04, "isotope": "2H", "quadrupole_coupling_size_MHz": 0.185, "highest_NQR_line_MHz": 0.141}, "H13": {"Vzz_1e21_V_per_m2": 2.61, "asymmetry": 0.05, "isotope": "2H", "quadrupole_coupling_size_MHz": 0.18, "highest_NQR_line_MHz": 0.138}, "H14": {"Vzz_1e21_V_per_m2": 2.53, "asymmetry": 0.05, "isotope": "2H", "quadrupole_coupling_size_MHz": 0.175, "highest_NQR_line_MHz": 0.133}, "H15": {"Vzz_1e21_V_per_m2": 2.57, "asymmetry": 0.06, "isotope": "2H", "quadrupole_coupling_size_MHz": 0.178, "highest_NQR_line_MHz": 0.136}, "H16": {"Vzz_1e21_V_per_m2": 3.4, "asymmetry": 0.16, "isotope": "2H", "quadrupole_coupling_size_MHz": 0.235, "highest_NQR_line_MHz": 0.186}, "H17": {"Vzz_1e21_V_per_m2": 2.83, "asymmetry": 0.06, "isotope": "2H", "quadrupole_coupling_size_MHz": 0.196, "highest_NQR_line_MHz": 0.15}, "H18": {"Vzz_1e21_V_per_m2": 2.52, "asymmetry": 0.05, "isotope": "2H", "quadrupole_coupling_size_MHz": 0.174, "highest_NQR_line_MHz": 0.133}, "O1": {"Vzz_1e21_V_per_m2": -12.9, "asymmetry": 0.88, "isotope": "17O", "quadrupole_coupling_size_MHz": 7.96, "highest_NQR_line_MHz": 2.15}, "O2": {"Vzz_1e21_V_per_m2": -14.8, "asymmetry": 0.07, "isotope": "17O", "quadrupole_coupling_size_MHz": 9.18, "highest_NQR_line_MHz": 2.75}, "O3": {"Vzz_1e21_V_per_m2": 12.6, "asymmetry": 0.28, "isotope": "17O", "quadrupole_coupling_size_MHz": 7.79, "highest_NQR_line_MHz": 2.3}, "O4": {"Vzz_1e21_V_per_m2": -16.1, "asymmetry": 0.92, "isotope": "17O", "quadrupole_coupling_size_MHz": 9.99, "highest_NQR_line_MHz": 2.67}, "N1": {"Vzz_1e21_V_per_m2": 1.91, "asymmetry": 0.14, "isotope": "14N", "quadrupole_coupling_size_MHz": 0.943, "highest_NQR_line_MHz": 0.739}, "N2": {"Vzz_1e21_V_per_m2": 2.37, "asymmetry": 0.33, "isotope": "14N", "quadrupole_coupling_size_MHz": 1.17, "highest_NQR_line_MHz": 0.974}, "Cl1": {"Vzz_1e21_V_per_m2": -1.94, "asymmetry": 0.94, "Vzz_axis": "at 56° to the line to its nearest atom, an H", "isotope": "35Cl", "quadrupole_coupling_size_MHz": 3.84, "highest_NQR_line_MHz": 2.18}, "Cl2": {"Vzz_1e21_V_per_m2": 3.92, "asymmetry": 0.27, "Vzz_axis": "towards a neighbouring H", "isotope": "35Cl", "quadrupole_coupling_size_MHz": 7.75, "highest_NQR_line_MHz": 3.92}}}, "structure": {"cell": {"a": 5.407, "b": 7.357, "c": 7.958, "alpha": 79.45, "beta": 72.36, "gamma": 69.53}, "sites": [["C", "1a", 0, 0, 0], ["C", "1a", 0.0113, 0.1223, 0.8224], ["C", "1a", 0.286, 0.9007, 0.0244], ["C", "1a", 0.4772, 0.488, 0.5917], ["C", "1a", 0.7304, 0.237, 0.7924], ["C", "1a", 0.7551, 0.3714, 0.6228], ["H", "1a", 0.1219, 0.2241, 0.8152], ["H", "1a", 0.1298, 0.023, 0.7193], ["H", "1a", 0.2077, 0.3286, 0.3372], ["H", "1a", 0.2442, 0.4592, 0.1665], ["H", "1a", 0.3138, 0.7115, 0.4177], ["H", "1a", 0.346, 0.5714, 0.7039], ["H", "1a", 0.377, 0.3924, 0.5693], ["H", "1a", 0.6123, 0.6957, 0.9419], ["H", "1a", 0.6029, 0.3282, 0.9008], ["H", "1a", 0.608, 0.7181, 0.4438], ["H", "1a", 0.6123, 0.5579, 0.3181], ["H", "1a", 0.6245, 0.1367, 0.786], ["H", "1a", 0.6377, 0.1889, 0.1576], ["H", "1a", 0.8571, 0.4731, 0.632], ["H", "1a", 0.8565, 0.0361, 0.2687], ["H", "1a", 0.9049, 0.1351, 0.4918], ["H", "1a", 0.9202, 0.2337, 0.142], ["H", "1a", 0.9045, 0.8888, 0.0085], ["O", "1a", 0.3421, 0.3862, 0.2549], ["O", "1a", 0.3697, 0.9481, 0.1303], ["O", "1a", 0.4289, 0.7628, 0.9165], ["O", "1a", 0.9234, 0.266, 0.4721], ["N", "1a", 0.5058, 0.6275, 0.4316], ["N", "1a", 0.8438, 0.121, 0.1501], ["Cl", "1a", 0.8629, 0.8566, 0.5078], ["Cl", "1a", 0.9368, 0.5317, 0.0228]], "relaxed_in": "r²SCAN+rVV10", "starting_structure": "a measured one from the Crystallography Open Database"}, "ground_state": {"method": "r²SCAN+rVV10", "program": "dft", "energy_above_hull_meV_per_atom": 107, "magnetic_order": "none"}, "notes_on_the_results": {"notes": ["By Löwdin's projections, Cl1's p orbital along the axis of Vzz holds 1.92 electrons, and the two across it 1.87 each on average; Cl2's p orbital along the axis of Vzz holds 1.82 electrons, and the two across it 1.92 each on average. These counts move charge from anions to cations, so they compare only between sites with like neighbours, and to about 0.03 electron. In our tests an imbalance of under 0.2 electron followed the gradient poorly.", "Where the asymmetry is near 1, Vzz's sign and axis say little."]}, "run_times": {"this_property": ["r²SCAN+rVV10 single point with electric field gradients (32 atoms, 144 k-points): 21 s on 16 vCPUs (AMD EPYC).", "r²SCAN+rVV10 single point (32 atoms, 144 k-points): 28 s on 16 vCPUs (AMD EPYC).", "Together these used 13 vCPU-minutes."]}}